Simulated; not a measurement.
{"formula": "SnTa2O6", "space_group": "C2/c", "property": "orbital make-up of the electronic states", "method": {"name": "r²SCAN, with Löwdin's projections of the states", "program": "our DFT code", "known_error": "In our tests on 61 crystals, our DFT code and VASP agreed within 0.05 eV on a centre and 1 point on a share nine times in ten, but another choice of orbitals often changes a share by 10 to 60% of itself, and typically moves a centre by 0.1 eV, or by 0.3 for an early metal's d and 0.7 for a metal's p."}, "notes": ["Our DFT code projects the states on free atoms' orbitals, made orthogonal by Löwdin's method, and our own script averages over energy, so counts and shares are approximate.", "A shell's centre is the mean energy of the middle 80% of its filled states, over all its element's atoms, and its marks are the means around their 10% and 90% points. Its count includes its share of the bonds, so a formally empty shell has one too.", "What a shell has below the lowest energy that is counted, as in the 2s bands of N, O and F, is left out, so its count can be short.", "Energies are from the valence-band top, and states are counted down to −12 eV, or −17 for Sn 5s. A shell may have gaps between its marks, so its centre is a mean and needn't be a level. Weight in a distant band can pull a mark far out, and the centre too.", "The shares of the highest filled and the lowest empty state are means over any states that are degenerate with them. Those within 0.3 eV can differ, since a flatter band nearby can outweigh that state.", "The rest of the states lies in shells that aren't named, such as most elements' outer s, or in no orbital, as between the atoms. Most metals' empty p shells aren't projected on, so their neighbours' counts and shares take in part of that weight.", "These states are calculated without spin–orbit coupling, which would split Sn 5p and Ta 5d.", "The remaining notes are on the crystal's structure and ground state.", "The gap in r²SCAN is typically 20 to 30% too narrow, by our tests."], "values": {"filled_shells": {"Sn 5s": {"electrons_per_atom": 1.7, "centre_eV": -3.66, "lower_mark_eV": -7.4, "upper_mark_eV": -0.3}, "Sn 5p": {"electrons_per_atom": 1.0, "centre_eV": -3.44, "lower_mark_eV": -6.0, "upper_mark_eV": -0.5}, "Ta 5d": {"electrons_per_atom": 2.3, "centre_eV": -5.07, "lower_mark_eV": -6.8, "upper_mark_eV": -2.8}, "O 2p": {"electrons_per_atom": 4.9, "centre_eV": -3.84, "lower_mark_eV": -6.4, "upper_mark_eV": -2.0}}, "shares_within_0.3_eV_of_the_valence_band_top_percent": {"Sn 5s": 45, "O 2p": 32, "Sn 5p": 13, "Ta 5d": 8, "the rest": 2}, "shares_within_0.3_eV_of_the_conduction_band_bottom_percent": {"Ta 5d": 82, "O 2p": 10, "Sn 5p": 5, "the rest": 3}, "shares_of_the_highest_filled_state_percent": {"Sn 5s": 47, "O 2p": 32, "Sn 5p": 13, "Ta 5d": 7, "the rest": 1}, "shares_of_the_lowest_empty_state_percent": {"Ta 5d": 86, "O 2p": 9, "Sn 5p": 2, "the rest": 3}}, "structure": {"cell": {"a": 17.264, "b": 4.87, "c": 5.556, "beta": 91.38}, "sites": [["Sn", "4e", 0, 0.2289, 0.25], ["Ta", "8f", 0.1699, 0.2434, 0.6635], ["O", "8f", 0.073, 0.08, 0.5945], ["O", "8f", 0.1442, 0.4594, 0.9279], ["O", "8f", 0.2188, 0.062, 0.3515]], "relaxed_in": "r²SCAN", "starting_structure": "a calculated one from the Materials Project"}, "ground_state": {"method": "r²SCAN", "program": "our DFT code", "energy_above_hull_meV_per_atom": 0, "magnetic_order": "none"}, "notes_on_the_results": {"notes": ["The remaining notes are on the crystal's structure and ground state.", "The crystal's relaxation began in space group Cc with 18 atoms in the primitive cell, and ended within 0.03 Å of the higher symmetry of space group C2/c."]}, "run_times": {"this_property": ["Our DFT code, r²SCAN single point with density of states (18 atoms, 180 k-points, 1,440-point k-mesh for the density of states): 61 s on 16 vCPUs (Intel Xeon)."]}}